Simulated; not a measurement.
{"formula": "Sc2CoNiC", "space_group": "P4/mmm", "property": "magnetic ordering temperature, exchange couplings and magnons", "method": {"name": "r²SCAN linear response, with a classical Monte Carlo", "program": "The DFT code and UppASD 6.0.2"}, "notes": ["The spins are turned slightly, with all the electrons free to relax, and the energy is mapped on E = −Σ J e·e over pairs of unit vectors, so a positive J favours parallel spins.", "The model leaves out anisotropy, which can hold a collinear order against a small gain.", "The Curie–Weiss temperature is much rougher than an ordering temperature, and can have the wrong sign where couplings compete.", "A coupling's neighbours are the number of such pairs that an atom of its first site has, on average.", "The remaining notes are on the crystal's structure and ground state.", "r²SCAN puts the magnetic metals Cr, Fe and Co too low in energy beside many of their compounds, so one that has been made can seem unstable, most of all where that element is among its competing phases.", "r²SCAN can give a metal moments that are too large, or that the real one lacks, and can choose the wrong order."], "caution": "Some of these results are doubtful; see the notes after them.", "values": {"curie_temperature_K": null, "mean_field_temperature_K": null, "curie_weiss_temperature_K": 376, "model_keeps_the_order": false, "magnon_bandwidth_meV": null, "mean_spins_with_what_they_induce_μB": {"Co": 1.29}, "chief_couplings": [{"pair": "Co–Co", "distance_Å": 3.57, "neighbours": 2, "J_meV": -22.3}, {"pair": "Co–Co", "distance_Å": 4.5, "neighbours": 4, "J_meV": 8.5}, {"pair": "Co–Co", "distance_Å": 5.74, "neighbours": 8, "J_meV": 3.8}, {"pair": "Co–Co", "distance_Å": 6.36, "neighbours": 4, "J_meV": 12.8}, {"pair": "Co–Co", "distance_Å": 7.13, "neighbours": 2, "J_meV": -13.1}, {"pair": "Co–Co", "distance_Å": 7.29, "neighbours": 8, "J_meV": 4.3}, {"pair": "Co–Co", "distance_Å": 10.7, "neighbours": 2, "J_meV": 9.8}]}, "structure": {"cell": {"a": 4.496, "c": 3.567}, "sites": [["Sc", "2e", 0, 0.5, 0.5], ["Co", "1a", 0, 0, 0], ["Ni", "1c", 0.5, 0.5, 0], ["C", "1b", 0, 0, 0.5]], "relaxed_in": "r²SCAN", "starting_structure": "a calculated one from the Alexandria database"}, "ground_state": {"method": "r²SCAN", "program": "dft", "energy_above_hull_meV_per_atom": 130, "magnetic_order": "ferromagnetic", "kind_of_order_is_decided_in_this_method": false}, "notes_on_the_results": {"notes": ["In this calculation it is a metal. The moments on Sc (0.16 μB) and Ni (0.53 μB) count as induced, and not as spins. Induced moments are by Hirshfeld's partitioning.", "All of one atom's couplings add up to: Co +97.2 meV. The model fades them out between 12 and 24 Å, and each sum is of the faded ones, though the chief couplings are given whole.", "Cooled in UppASD, the model ends in a spiral with a period of about 12 Å, 12 meV per spin below this order. That gain is 19.2% of the cooled state's energy. In that state the Co–Co pairs at 3.57 Å that are parallel in this order have a mean cosine of −0.22, and the Co–Co pairs at 7.13 Å that are parallel in this order have a mean cosine of −0.90.", "In a classical Monte Carlo (UppASD) the cooled state orders at 351 K, against 464 K in mean field. Since that state isn't the collinear order that was calculated, neither of its temperatures is given as a value. Couplings from small turns may not hold so far from the calculated order, so they suggest only that turning some spins would lower it.", "The response is on a k-mesh of 1,372 points, with a smearing of 0.1 eV.", "A metal's distant couplings converge slowly. In our test on 142 metals of up to 16 atoms, by the force theorem, a k-mesh 1.5 times as fine, with the couplings faded out by 36 Å, changed the mean-field temperature by a median 1%. It changed those stiffnesses and magnon speeds that we would give as values by a median 3%, and one in ten by over 14%, and it reversed the order's stability against small turns in 9 of the metals.", "The remaining notes are on the crystal's structure and ground state.", "The magnetic order is undecided, since the lowest states are too close to rank with confidence."]}, "run_times": {"this_property": ["r²SCAN single point (5 atoms, 180 k-points, spin-polarised, light settings): 7 s on 4 vCPUs (Intel Xeon).", "r²SCAN single point with exchange couplings (5 atoms, 1,372 k-points, spin-polarised): 8.4 min on 4 vCPUs (Intel Xeon).", "UppASD, classical Heisenberg Monte Carlo temperature scan with the model's ground state (1 spin and 402 couplings per cell, supercells of some thousands of spins): 11 min on 2 vCPUs (Intel Xeon).", "Together these used 56 vCPU-minutes."]}}